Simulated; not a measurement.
{"what": "The passage of one Zr atom through monolayer 1H-MoSe₂ with no defect.", "series": ["Metals through monolayer 1H-MoSe₂ with no defect (the metal changes)", "Zr through openings in monolayer 1H-MoSe₂ (the opening changes)", "Zr through sheets with no defect (the sheet changes)"], "method": "Plane-wave PAW DFT in our DFT code, with a smooth cutoff about 450 eV, Gaussian smearing of 0.01 eV, a dipole correction and a search for lower electronic states at each minimum and top. Structures, and every value that names no other method, are from r²SCAN+rVV10 on Γ alone, at its own lattice constant. The values of HSE06+rVV10, rev-vdW-DF2, RPBE are single points at those structures, and not their own minima or saddles. HSE06's rVV10 has our DFT code's own fitted damping. RPBE has no dispersion. Each value under energies includes the change that r²SCAN+rVV10 gave on a Γ-centred 3×3 k-mesh. The periodic cell is neutral, with one guest, and the sheet free-standing, with no substrate, metal film or field. Energies are static, with no zero-point or thermal terms, and with collinear spin and no spin–orbit coupling.", "search": "The learned potential PET-MAD-S 1.6 proposed the structures: it dropped the atom on up to ten spots of each face (or of one, where they're alike) and put it at 16 random places in the sheet, all within 2.5 Å of the cell's middle, and relaxed 10 ways through, of which 2 had their minima relaxed in DFT. The minima and tops given here were then relaxed in r²SCAN+rVV10, with every atom free and the cell fixed, the tops by a climbing elastic band. The atom was also dropped on any of the usual sites that those lacked in r²SCAN+rVV10 itself. The path is the lowest over all those hops, which may be joined through copies by symmetry. Hops that looked far lower than the highest weren't climbed. No search was made for a path on which one of the sheet's atoms goes on in the guest's place, so a lower route may exist.", "lab_check": "The barriers are unchecked, as we found no measured one for a metal's passage through a known opening. Against related measurements, mostly on supported sheets or bulk crystals, r²SCAN+rVV10 missed two of our marks. Taking a top under the free atom's energy plus 0.3 eV as passable, it gave 4 of 5 reported outcomes (3 of them inferred with DFT's help), but not the only one that was blocked, Au at bilayer silica. For K on graphene it gave a binding 46% (0.46 eV) stronger, and a height just over 7% lower, than those on graphite, against marks of 25% and 7%. It met our marks on 6 bond lengths in graphene's holes (1.2% off on average; 4 are EXAFS fits of N-doped carbon powders) and on adatoms' sites and magnetism (5 of 6 right, but not Co's site).", "known_errors": "The search can miss a lower path or minimum. A second one, with other random starts and twice the effort, moved 5 of 58 random cases' barriers by over 0.1 eV: one down by 0.4 eV (53%), and four up by 8 to 14%. Another learned potential led DFT to a barrier over 0.1 eV lower in 2 of 27 (by 4 to 5%), and to such a deeper minimum in 1 of 28 (by 7% of its binding). Cells about twice as large moved 10 barriers by 0.05 eV on average (1.5% of their mean, but 45% of the smallest), and their binding energies by up to 7%, though the cases that depend most on the k-mesh weren't among them. In 4 cases VASP, on the same structures, differed by up to 0.02 eV in the barrier (at most 8%) and up to 0.13 eV in the binding energy (29% of that one).", "definitions": "A minimum counts if the guest has pulled none of the sheet's atoms from its place, or else only where no other was found. A landing is the lowest such one that an atom dropped from that side relaxed into, which can lie within the sheet, or at which the proposed paths stopped at over 2.2 Å from the middle on that side, if the way from there has the same top. A barrier is the path's top over that landing, so it leaves out the energy to get away again afterwards. The binding energy is the free atom's and the empty sheet's, less that of the deepest minimum that counts, which needn't lie on the path. A height is over the sheet's middle plane, as that lies about the atom. The solid metal is hcp Zr.", "empty_sheet": {"cell": "Mo27Se54", "unstrained_lattice_constant_A": 3.304, "faces_are_alike": true, "widest_straight_channel_radius_to_the_nuclei_A": 1.91, "cell_moment_muB": {"r²SCAN+rVV10": 0.0, "HSE06+rVV10": 0.0, "rev-vdW-DF2": 0.0, "RPBE": 0.0}, "highest_filled_and_lowest_empty_level_from_the_upper_vacuum_eV": {"r²SCAN+rVV10": [-5.58, -4.01], "HSE06+rVV10": [-5.81, -3.87]}}, "free_atom_moment_muB": {"r²SCAN+rVV10": 4.0, "HSE06+rVV10": 4.0, "rev-vdW-DF2": 2.0, "RPBE": 2.0}, "outcome": "A trap lies on the path, out of which the atom has to climb about 2.1 eV in r²SCAN+rVV10, more than the barrier from above. A negative barrier means that those single points put the top's structure under the landing's, so that they show no barrier at that structure. In r²SCAN+rVV10 the cell's moment is 4 μB at the upper landing and 0 at the top, so the barrier assumes that the spin changes freely on the way. In its deepest minimum the guest has taken the site of one Mo, which it has pushed 1.9 Å away. That minimum still counts, as that atom keeps at least half of its bonds.", "energies": {"barrier_from_above_eV": {"r²SCAN+rVV10": 0.41, "HSE06+rVV10": -0.02, "rev-vdW-DF2": 0.23, "RPBE": 0.48}, "binding_energy_eV": {"r²SCAN+rVV10": 3.12, "HSE06+rVV10": 4.09, "rev-vdW-DF2": 3.37, "RPBE": 2.28}, "top_over_the_free_atom_eV": {"r²SCAN+rVV10": -1.97, "HSE06+rVV10": -2.59, "rev-vdW-DF2": -2.35, "RPBE": -1.41}, "top_over_the_deepest_minimum_eV": {"r²SCAN+rVV10": 1.15, "HSE06+rVV10": 1.5, "rev-vdW-DF2": 1.02, "RPBE": 0.87}, "deepest_minimum_over_the_solid_metal_eV": {"r²SCAN+rVV10": 2.84}, "top_over_the_solid_metal_eV": {"r²SCAN+rVV10": 3.99}}, "agreement": {"barrier_from_above": "The 4 functionals span 0.50 eV (122% of r²SCAN+rVV10's value), and differ in sign.", "binding_energy": "The 4 functionals span 1.81 eV (58% of r²SCAN+rVV10's value), and agree on the sign.", "top_over_the_free_atom": "The 4 functionals span 1.18 eV (60% of r²SCAN+rVV10's value), and agree on the sign."}, "landing_from_above": {"height_A": 3.3, "nearest_neighbours_A": {"Se": [2.57, 2.57, 2.64], "Mo": [3.29]}, "guest_hirshfeld_moment_muB": 1.98, "guest_bader_charge_e": 1.09, "largest_move_of_a_sheet_atom_A": 0.17, "cell_moment_muB": {"r²SCAN+rVV10": 4.0, "HSE06+rVV10": 4.0, "rev-vdW-DF2": 4.0, "RPBE": 4.0}, "highest_filled_and_lowest_empty_level_from_the_upper_vacuum_eV": {"r²SCAN+rVV10": [-3.95, -3.64], "HSE06+rVV10": [-4.02, -3.43]}}, "deepest_minimum": {"height_A": 0.0, "nearest_neighbours_A": {"Mo": [2.5, 2.97, 2.97, 3.41, 3.41], "Se": [2.52, 2.52, 2.88, 2.88, 2.88, 2.88]}, "guest_hirshfeld_moment_muB": 0.0, "guest_bader_charge_e": 1.61, "sheet_bonds_opened": ["Mo–Se from 2.53 to 4.60 Å", "Mo–Se from 2.53 to 4.60 Å"], "sheet_bonds_made": ["Mo–Se from 4.16 to 2.54 Å", "Mo–Se from 4.16 to 2.54 Å"], "largest_move_of_a_sheet_atom_A": 1.91, "cell_moment_muB": {"r²SCAN+rVV10": 0.0, "HSE06+rVV10": 0.0, "rev-vdW-DF2": 0.0, "RPBE": 0.0}, "highest_filled_and_lowest_empty_level_from_the_upper_vacuum_eV": {"r²SCAN+rVV10": [-5.25, -4.26], "HSE06+rVV10": [-5.64, -4.11]}}, "top_of_the_path": {"height_A": 1.11, "nearest_neighbours_A": {"Se": [2.45, 2.6, 2.6, 2.67], "Mo": [2.64, 2.95, 3.17]}, "guest_hirshfeld_moment_muB": 0.0, "guest_bader_charge_e": 1.63, "sheet_bonds_opened": ["Mo–Se from 2.53 to 5.06 Å", "Mo–Se from 2.53 to 3.28 Å"], "sheet_bonds_made": ["Mo–Se from 4.16 to 2.75 Å", "Mo–Se from 4.16 to 2.81 Å"], "largest_move_of_a_sheet_atom_A": 1.44, "cell_moment_muB": {"r²SCAN+rVV10": 0.0, "HSE06+rVV10": 0.0, "rev-vdW-DF2": 0.0, "RPBE": 0.0}, "highest_filled_and_lowest_empty_level_from_the_upper_vacuum_eV": {"r²SCAN+rVV10": [-4.85, -4.34], "HSE06+rVV10": [-5.11, -4.24]}, "energy_of_bending_the_sheet_alone_eV": 6.45}, "lower_minimum_with_an_atom_of_the_sheet_out_of_its_place": {"under_the_deepest_that_counts_eV": 1.0, "height_A": 2.3, "from_the_axis_A": 1.4, "nearest_neighbours_A": {"Se": [2.38, 2.84, 2.84], "Mo": [2.89, 2.89, 3.24]}, "sheet_bonds_opened": ["Mo–Se from 2.53 to 4.65 Å", "Mo–Se from 2.53 to 5.00 Å", "Mo–Se from 2.53 to 5.02 Å"]}, "path": {"about": "From above to below, in r²SCAN+rVV10, without the finer mesh. Energies count from the landing from above, and the images' include the smearing's entropy.", "steps": [{"minimum_eV": 0.0, "height_A": 3.3, "nearest_neighbours_A": {"Se": [2.57, 2.57, 2.64], "Mo": [3.29]}}, {"hop": "climbed", "top_eV": 0.33, "images_height_A": [3.3, 3.21, 3.03, 2.8, 2.66], "images_eV": [0.0, 0.06, 0.33, 0.25, 0.19], "images_cell_moment_muB": [4.0, 4.0, 2.0, 2.0, 2.0]}, {"minimum_eV": 0.19, "height_A": 2.66, "nearest_neighbours_A": {"Se": [2.43, 2.53, 2.53], "Mo": [2.77]}}, {"hop": "climbed", "top_eV": 0.34, "images_height_A": [2.66, 2.54, 2.46, 2.3, 2.3], "images_eV": [0.19, 0.34, -0.52, -1.65, -1.79], "images_cell_moment_muB": [2.0, 2.0, 2.0, 2.0, 2.0]}, {"minimum_eV": -1.79, "height_A": 2.3, "nearest_neighbours_A": {"Se": [2.38, 2.84, 2.84], "Mo": [2.89, 2.89, 3.24]}}, {"hop": "climbed", "top_eV": 0.35, "images_height_A": [2.3, 2.27, 2.12, 1.47, 1.3, 1.29, 1.11, 0.39, 0.0], "images_eV": [-1.79, -1.72, -1.52, -0.79, -0.17, 0.18, 0.35, -0.3, -0.79], "images_cell_moment_muB": [2.0, 0.0, 0.0, 0.0, 0.0, 0.0, 0.0, 0.0, 0.0]}, {"minimum_eV": -0.79, "height_A": 0.0, "nearest_neighbours_A": {"Mo": [2.5, 2.97, 2.97, 3.41, 3.41], "Se": [2.52, 2.52, 2.88, 2.88, 2.88, 2.88]}}, {"hop": "climbed", "top_eV": 0.35, "images_height_A": [0.0, -0.24, -0.63, -1.11, -1.29, -1.33, -1.89, -2.22, -2.3], "images_eV": [-0.79, -0.54, 0.07, 0.35, 0.12, -0.3, -1.19, -1.61, -1.79], "images_cell_moment_muB": [0.0, 0.0, 0.0, 0.0, 0.0, 0.0, 0.0, 0.0, 0.0]}, {"minimum_eV": -1.79, "height_A": -2.3, "nearest_neighbours_A": {"Se": [2.37, 2.79, 2.79], "Mo": [2.88, 2.88, 3.29]}}, {"hop": "a copy of another by symmetry", "top_eV": 0.34, "images_height_A": [-2.3, -2.3, -2.46, -2.54, -2.66], "images_eV": [-1.79, -1.65, -0.52, 0.34, 0.19], "images_cell_moment_muB": [2.0, 2.0, 2.0, 2.0, 2.0]}, {"minimum_eV": 0.19, "height_A": -2.66, "nearest_neighbours_A": {"Se": [2.43, 2.53, 2.53], "Mo": [2.77]}}, {"hop": "a copy of another by symmetry", "top_eV": 0.33, "images_height_A": [-2.66, -2.8, -3.03, -3.21, -3.3], "images_eV": [0.19, 0.25, 0.33, 0.06, 0.0], "images_cell_moment_muB": [2.0, 2.0, 2.0, 4.0, 4.0]}, {"minimum_eV": 0.0, "height_A": -3.3, "nearest_neighbours_A": {"Se": [2.57, 2.57, 2.64], "Mo": [3.29]}}], "higher_paths_tops_eV": [0.58]}, "structures": {"about": "Cartesian positions in Å, from r²SCAN+rVV10, of the guest and of 24 of the sheet's atoms about its way.", "cell": [[14.866, 8.583, 0.0], [-14.866, 8.583, 0.0], [0.0, 0.0, 17.0]], "empty": ["Mo 4.96 -0.95 0.00", "Mo 3.30 1.91 0.00", "Mo 0.00 1.91 0.00", "Se 1.65 0.95 1.66", "Se 1.65 0.95 -1.66", "Se 0.00 3.81 1.66", "Se 0.00 3.81 -1.66", "Se -1.65 -4.77 1.66", "Se -1.65 -4.77 -1.66", "Mo 0.00 -3.81 0.00", "Se 1.65 -4.77 1.66", "Se 1.65 -4.77 -1.66", "Mo -1.65 -0.95 0.00", "Se 0.00 -1.91 1.66", "Se 0.00 -1.91 -1.66", "Mo 3.30 -3.81 0.00", "Mo 1.65 -0.95 0.00", "Se 3.30 -1.91 1.66", "Se 3.30 -1.91 -1.66", "Se -3.30 -1.91 1.66", "Se -3.30 -1.91 -1.66", "Mo -3.30 1.91 0.00", "Se -1.65 0.95 1.66", "Se -1.65 0.95 -1.66"], "landing_from_above": ["Zr 1.74 -0.91 3.38", "Mo 4.97 -0.95 0.03", "Mo 3.32 1.92 0.03", "Mo -0.05 1.92 0.00", "Se 1.63 1.08 1.76", "Se 1.65 0.94 -1.60", "Se -0.02 3.84 1.65", "Se 0.00 3.81 -1.67", "Se -1.66 -4.79 1.66", "Se -1.64 -4.76 -1.66", "Mo 0.02 -3.85 0.02", "Se 1.66 -4.81 1.68", "Se 1.65 -4.78 -1.67", "Mo -1.67 -0.91 0.01", "Se -0.04 -1.93 1.73", "Se 0.04 -1.88 -1.58", "Mo 3.29 -3.86 0.00", "Mo 1.69 -0.93 0.09", "Se 3.41 -2.00 1.76", "Se 3.29 -1.91 -1.60", "Se -3.32 -1.90 1.66", "Se -3.29 -1.90 -1.66", "Mo -3.31 1.91 -0.01", "Se -1.68 0.98 1.68", "Se -1.66 0.95 -1.67"], "deepest_minimum": ["Zr 1.14 -1.25 0.00", "Mo 5.39 -1.22 0.00", "Mo 3.29 2.42 0.00", "Mo -0.09 1.93 0.00", "Se 1.65 1.06 1.64", "Se 1.65 1.06 -1.64", "Se -0.01 3.84 1.65", "Se -0.01 3.84 -1.65", "Se -1.77 -4.86 1.67", "Se -1.77 -4.86 -1.67", "Mo -0.15 -3.93 0.00", "Se 1.59 -4.78 1.65", "Se 1.59 -4.78 -1.65", "Mo -1.83 -1.02 0.00", "Se -0.34 -2.10 1.86", "Se -0.34 -2.10 -1.86", "Mo 3.28 -3.90 0.00", "Mo 3.31 0.00 0.00", "Se 3.39 -1.96 1.64", "Se 3.39 -1.96 -1.64", "Se -3.44 -1.96 1.67", "Se -3.44 -1.96 -1.67", "Mo -3.32 1.87 0.00", "Se -1.70 0.91 1.65", "Se -1.70 0.91 -1.65"], "top_of_the_path": ["Zr 0.95 -1.14 1.36", "Mo 5.22 -1.19 -0.14", "Mo 3.27 2.28 -0.17", "Mo -0.04 2.01 0.04", "Se 1.75 1.30 1.74", "Se 1.58 1.18 -1.79", "Se 0.01 3.93 1.64", "Se -0.05 3.85 -1.68", "Se -1.86 -5.00 1.78", "Se -1.64 -4.73 -1.52", "Mo -0.10 -3.95 0.34", "Se 1.72 -4.87 1.80", "Se 1.53 -4.72 -1.49", "Mo -1.81 -1.00 0.31", "Se -0.72 -2.45 2.58", "Se 0.15 -1.84 -1.02", "Mo 3.32 -3.90 0.05", "Mo 2.88 -0.22 -0.20", "Se 3.46 -1.96 1.72", "Se 3.44 -2.06 -1.78", "Se -3.56 -1.98 1.80", "Se -3.26 -1.93 -1.54", "Mo -3.30 1.88 0.07", "Se -1.65 1.02 1.80", "Se -1.66 0.83 -1.49"]}, "run_times": ["relaxation with r²SCAN+rVV10 in our DFT code (3 atoms): 7 s on 8 vCPUs (AMD EPYC).", "starting structures, relaxed by the learned potential PET-MAD-S 1.6 (81 atoms): 41 s on 4 vCPUs (AMD EPYC).", "r²SCAN+rVV10 relaxations in our DFT code, with searches for lower electronic states, 13 runs (81 to 82 atoms): 140 to 5,038 s each on 16 vCPUs (AMD EPYC, AMD EPYC 9755, Intel Xeon).", "a search for resting places and paths, by the learned potential PET-MAD-S 1.6 (82 atoms): 943 s on 8 vCPUs (AMD EPYC).", "r²SCAN+rVV10 climbing elastic band in our DFT code, with a search for lower electronic states at its top, 5 runs (82 atoms): 1,747 to 4,262 s each on 16 vCPUs (AMD EPYC, Intel Xeon, Intel Xeon 6975P-C, Intel Xeon Platinum 8488C).", "single points in our DFT code, with searches for lower electronic states, by r²SCAN+rVV10, rev-vdW-DF2, RPBE, 5 runs (1 to 82 atoms): 116 to 2,649 s each on 16 vCPUs (AMD EPYC, AMD EPYC 9755, Intel Xeon).", "HSE06+rVV10 single point in our DFT code, started from r²SCAN+rVV10's, with searches for lower electronic states, 3 runs (82 atoms): 1,964 to 6,338 s each on 16 vCPUs (AMD EPYC, Intel Xeon).", "single points in our DFT code, with searches for lower electronic states, by r²SCAN+rVV10 (81 atoms): 815 s on 16 vCPUs (AMD EPYC 9755).", "HSE06+rVV10 single point in our DFT code, started from r²SCAN+rVV10's, with searches for lower electronic states (1 atoms): 15 s on one H200.", "r²SCAN+rVV10 single points of the free atom in our DFT code, from 2 starts of its spin, with searches for lower electronic states (1 atoms): 251 s on 8 vCPUs (Intel Xeon).", "rev-vdW-DF2 single points of the free atom in our DFT code, from 2 starts of its spin, with searches for lower electronic states (1 atoms): 97 s on 8 vCPUs (AMD EPYC).", "RPBE single points of the free atom in our DFT code, from 2 starts of its spin, with searches for lower electronic states (1 atoms): 145 s on 8 vCPUs (Intel Xeon).", "HSE06+rVV10 single points of the free atom in our DFT code, from 2 starts of its spin, with searches for lower electronic states (1 atoms): 185 s on 8 vCPUs (AMD EPYC).", "HSE06+rVV10 single point in our DFT code, started from r²SCAN+rVV10's, with searches for lower electronic states (81 atoms): 45 s on one H100.", "r²SCAN+rVV10 relaxation of the solid metal in our DFT code (2 atoms): 18 s on 8 vCPUs (Intel Xeon)."]}